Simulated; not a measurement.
{"film": "amorphous In–Zn oxide (In:Zn = 1:1)", "defect": "one or two trapped holes", "series": "Trapped holes in amorphous In–Zn oxide (In:Zn = 1:1), from site to site", "method": "Plane-wave PAW DFT in our DFT code, at the one k-point (¼, ¼, ¼) and at the film's own fixed lattice. r²SCAN found the structures, with the middle of a smooth cutoff at 330 eV in the searches and then at 540 eV. HSE06, DD-PBE0 and HISS are single points at those structures, at 510 eV. DD-PBE0 has 1/ε∞ = 0.248 of exact exchange, by the film's calculated ε∞, and HISS is a double range-separated hybrid. An even number of electrons was relaxed without spin, and then tested for a lower magnetic state in r²SCAN, but not in the hybrids. \"HSE06, relaxed\" is no single point, but has each structure converged again in HSE06. At each charge DFT relaxed starting structures about the site. Where a first round of those gave a form of the wanted sort, with an even number of electrons, a learned potential proposed more. The lowest form of that sort was taken, which needn't be the lowest in the cell. Where hops were searched, it then settled, step by step, into any lower minimum that it reaches with its charge kept, either over less than 0.2 eV or, if that minimum is no hop away, by a way no higher than its lowest hop. The film wasn't annealed about it. No atom comes or goes, and charge 0 is the perfect film. At +2 two O are bonded, as a peroxide. The first starts lay within about 3.5 Å of the chosen O, and were followed wherever they relaxed to. At +1 one hole is trapped, within 4.2 Å of the chosen O, and may lie on other atoms. A single hole counts as trapped if two atoms have at least 0.45 of its spin in r²SCAN, by Hirshfeld's moments. r²SCAN tends to spread a hole, and to distort the film too little about it. It may find none where a hybrid would, and the hybrids' single points may bind one too weakly. That, or a missed form, would make the correlation energy U too low. So a hole was also relaxed in HSE06 directly, with the metals pushed back from one O near the defect, and the spin set there. It began from r²SCAN's lowest minimum, or from the form with no hole, and r²SCAN's starts may include its result. In \"HSE06, relaxed\", levels and comparisons between sites take the lower of the two forms, unless that hole went over 4.2 Å away. Where it's over 0.1 eV the lower, those comparisons leave out the other methods' values that involve this charge, as a film's means always do. They leave out those values in every method where HSE06's hole didn't stay at the defect, and r²SCAN's lies over 0.2 eV above one that spread or went elsewhere. A formation energy has the Fermi level at the same method's conduction edge and has Kumagai and Oba's correction for a charge's images. A level (q/q′) is the Fermi level at which those charges' lowest forms tie. Unless they say otherwise, levels are counted from the same method's conduction edge in the perfect cell, with its atoms at rest, so a positive one is in the band. The valence edge is that cell's highest filled level, and a level under it means that the holes would rather be in the band. Two charges' forms may lie at different places, and what is calculated from both then includes the energy of that move. The edges are from a 2×2×2 mesh through Γ. Electrons that spread over more than a quarter of the atoms are the band's, and give no value. Atoms' charges and spins, lengths and harmonic wavenumbers are r²SCAN's, the last with all but the defect's own atoms held. A free energy adds the ideal gases, those atoms' modes and an O₂'s spin states, less the chosen O's three modes for each O of the film that those atoms include or replace, and no other change in the film's vibrations or edges. To see whether the glass itself had relaxed, each of r²SCAN's forms was undone and relaxed, which can miss a gain. A form one hop away wasn't, and may include one. It's the end of a hop that was recorded, and others may end lower. In, Ga and Zn count as bonded to O, F or N within 2.65, 2.35 and 2.5 Å, and to Cl within 0.35 more. Two anions are bonded within 2.1 Å, or 2.3 with Cl. A metal's count of O leaves out an added O₂. Its bond to O is broken or made if it passes that length by 0.15 Å on both sides. Coordinates are in Å from the middle of the defect's anions, or from the O that has most of a lone hole, as are a form's distances to the chosen site and to other forms. The film's change leaves out any atom that is added or taken out, with its bonds.", "film's_making": "The film is modelled by 7 cubic, periodic and stoichiometric cells of 162 atoms, with no surface and no hydrogen of their own. A learned potential cooled each from a melt, at 10 K/ps from 1,900 to 700 K, at no pressure. 5 more of this film's cells were dropped for beginning to crystallise. r²SCAN relaxed the cells to zero pressure, though a cube keeps a shear stress of about 1 GPa, and aged them: it put a vacancy (neutral, and +2) or a proton at each O, or a hydride beside each metal atom, relaxed, undid that and relaxed again, and kept any form that was over 0.04 eV lower with no O–O or metal–metal bond. A wider search can still find lower ones. A sputtered or ALD film isn't made so, and its structure may differ.", "known_errors": "At 30 sites of ten such defects in three compositions, r²SCAN's search was repeated with up to twice the starts and other random shakes. Of their 55 forms, 51 kept their energy within 0.05 eV. The other four differed by 0.3 to 0.5 eV (20 to 35% of r²SCAN's mean gap), two each way, so a search can miss a lower form. In cells four times as large, relaxed again in r²SCAN at the lower cutoff and with no new search, 55 formation energies moved by 0.13 eV, and 39 levels by 0.12 (root mean squares; both about 9% of that gap). Those of charged added O, of two holes and of two trapped electrons moved by up to 0.5. One lone hole spread further there. At the same structures, 16 r²SCAN levels differed in VASP by 0.04 eV, and 47 formation energies by 0.08 (root mean squares; 3 and 6% of that gap). From each method's conduction edge, 27 two-electron levels of added O, and of N, F or Cl in an O's place, lay on average 0.60 eV higher in r²SCAN than in the RPA with G₀W₀'s edge, and 0.42 higher in HSE06 (20 and 14% of G₀W₀'s gap). DD-PBE0's and HISS's differed from the RPA's by 2 and 4% of it (root mean squares).", "lab_check": "No energy or level of this defect in an amorphous film was compared with a measurement, so those and their trends with composition are unchecked. We found no sound measured energy of a peroxide of In, Ga or Zn. In crystals, the enthalpies of making Li₂O₂, SrO₂ and BaO₂ from their metals' oxides and O₂ were compared with measured ones, at 298 K and with r²SCAN's harmonic modes. HSE06's were too high by 0.29 eV for each added O (a root mean square; 49% of their size), which misses our bar of 0.2 eV, DD-PBE0's by 49%, HISS's by 41% and r²SCAN's by 27%. HSE06's changes between metals were off by 17% of the measured changes, within our bar of 50%. In crystalline β-Ga₂O₃ a spin resonance is put down to a hole that traps itself on one O, though that is disputed. r²SCAN's search found none there, which is a miss. HSE06's direct relaxation was added after that, and so doesn't count, but traps one, with its level 0.14 eV (3% of the gap) over the valence edge. HSE06's gap of amorphous InGaZnO₄ is 21% under measured ones, and DD-PBE0's and HISS's are 8 to 9% over.", "cell": {"atoms": "In36 Zn36 O90", "side_Å": 12.77, "film's_density_g/cm³": 6.32}, "site": "cell 2, site 122, an O that was chosen for having the largest share of its cell's highest filled level in r²SCAN", "that_O_in_the_perfect_film": {"its_metals_(and_how_many_O_each_has)": "Zn at 1.91 Å (4 O), Zn at 1.95 Å (4 O), In at 2.09 Å (6 O)", "Bader_charge_e": -1.27, "electron's_potential_energy_over_the_mean_at_O_eV": 0.58, "atoms_within_3.5_Å_of_it_xyz": "O 0.00 0.00 0.00; Zn -1.14 0.88 -1.25; Zn -0.40 -0.20 1.90; In 1.80 1.04 0.22; O 1.37 0.64 2.32; O 2.70 -1.09 0.54; Zn -0.61 -1.96 -2.14; O 0.13 1.90 -2.51; O -2.01 -0.46 -2.43; O -2.31 0.26 2.22; O -2.74 1.69 -0.43; O 2.89 0.98 -1.62"}, "cell's_gap_eV": {"r²SCAN": 0.89, "HSE06": 2.0, "DD-PBE0": 2.66, "HISS": 2.88, "HSE06, relaxed": 2.04}, "calculated_static_permittivity_in_the_correction": 14.6, "charges": [{"charge": "+2", "starting_structures": "44, of which 1 shared their charge with a band, or had no bond to hold it", "it_is": "a peroxide ion", "bonds": ["O–O at 1.482 Å"], "its_anions": [{"atom": "O", "its_metals_(and_how_many_O_each_has)": "Zn at 1.94 Å (4 O), In at 2.15 Å (6 O)", "Bader_charge_e": -0.68}, {"atom": "O", "its_metals_(and_how_many_O_each_has)": "Zn at 2.07 Å (4 O), Zn at 2.10 Å (5 O), In at 2.22 Å (5 O)", "Bader_charge_e": -0.71}], "from_the_chosen_site_Å": 2.44, "film's_change": {"furthest_move": "O by 1.72 Å", "move_over_0.5_Å": "5 O and 3 Zn", "bonds_broken": "1 In–O and 3 Zn–O", "bonds_made": "1 Zn–O"}, "atoms_within_3.5_Å_xyz": "O -0.16 -0.36 0.63; O 0.16 0.36 -0.63; Zn -2.09 -0.59 0.62; Zn 1.68 -0.83 -1.36; In 1.50 -0.27 2.00; Zn -1.34 0.92 -1.98; In 0.93 2.44 -0.56; O 2.72 -0.50 0.23; O 1.05 2.03 1.61; O 0.54 -2.35 -1.55; O -2.94 0.76 -0.79; O -2.40 -2.11 -0.46; O -0.70 2.79 -1.90", "its_own_atoms'_wavenumbers_cm⁻¹": [855, 580, 409, 388, 263, 196], "formation_energy_eV": {"r²SCAN": 2.67, "HSE06": 2.94, "DD-PBE0": 3.53, "HISS": 3.65}, "of_which_the_images'_correction_in_r²SCAN_eV": 0.42}, {"charge": "+1", "starting_structures": "12, of which 12 spread the hole over many atoms", "no_form_in_r²SCAN": "r²SCAN found none here.", "the_hole_as_it_relaxed_in_HSE06_directly,_with_that_method's_lengths_and_spins": {"atoms_with_at_least_0.1_of_the_hole's_spin": [{"atom": "O", "its_metals_(and_how_many_O_each_has)": "Zn at 1.99 Å (4 O), Zn at 2.02 Å (4 O), In at 2.18 Å (6 O)", "spin": 0.71}], "from_the_chosen_site_Å": 0.23, "from_the_other_charges'_forms_Å": {"+2": 2.5}, "film's_change": {"furthest_move": "Zn by 0.36 Å", "bonds_broken": "1 Zn–O"}, "formation_energy_eV": {"HSE06, relaxed": 1.84}}}], "levels_from_the_conduction_edge_eV": {"(+2/0)": {"r²SCAN": -1.33, "HSE06": -1.47, "DD-PBE0": -1.77, "HISS": -1.83}, "(+1/0)": {"HSE06, relaxed": -1.84}}, "those_levels_over_the_valence_edge_eV": {"(+2/0)": {"r²SCAN": -0.44, "HSE06": 0.53, "DD-PBE0": 0.9, "HISS": 1.06}, "(+1/0)": {"HSE06, relaxed": 0.2}}, "notes": ["At charge +2, relaxing in HSE06 led to another structure, with a move of 0.6 Å, so that has no value.", "In r²SCAN the level (+2/0) is under the valence edge, so that charge's holes would rather be in the band."], "note_on_the_runs": "A run of rough relaxations has up to four, with the time of all and the steps of the longest.", "run_times": ["rough r²SCAN relaxations of a search, in our DFT code, 31 runs (162 atoms): 132 to 1,769 s each on 4 vCPUs (AMD EPYC, Intel Xeon).", "relaxations with a learned potential, and not DFT (162 atoms): 6 s on one shared H100.", "r²SCAN relaxation and single point, in our DFT code, 3 runs (162 atoms): 249 to 294 s each on 8 vCPUs (AMD EPYC, AMD EPYC 9755).", "single points in HSE06, DD-PBE0, HISS, with the search for lower states, in our DFT code (162 atoms): 51 s on one H100.", "HSE06 relaxation and single point, in our DFT code, 2 runs (162 atoms): 26 to 61 s each on one H100.", "r²SCAN force constants by finite differences, in our DFT code, 2 runs (162 atoms): 345 to 708 s each on 8 vCPUs (AMD EPYC 9755).", "rough r²SCAN relaxations of a search, in our DFT code (162 atoms): 50 s on 8 vCPUs (AMD EPYC).", "single points in HSE06, DD-PBE0, HISS, with the search for lower states, in our DFT code (162 atoms): 70 s on one H200.", "HSE06 relaxation and single point, in our DFT code (162 atoms): 29 s on one H200.", "single points in r²SCAN, HSE06, DD-PBE0, HISS, with the search for lower states, in our DFT code (162 atoms): 122 s on one H200.", "single points in HSE06, with the search for lower states, in our DFT code (162 atoms): 38 s on one H200."]}